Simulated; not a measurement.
{"formula": "Sr2P2S6", "space_group": "P2_1/c", "property": "point defect", "of": {"defect": "Br on S's site", "site": ["S", "4e", 0.3602, 0.5037, 0.2589]}, "method": {"name": "DD-RSH-CAM supercell at one k-point, with the atoms held where r²SCAN left them after a search in PBEsol, and corrected for its size", "program": "VASP 6.6.1, with our DFT code for the band gap and the permittivities, and pydefect 0.10.1 for the correction", "known_error": "Seventeen donors' levels were 0.19 eV from measured ones on average, but the six deeper than 0.1 eV were 0.4 off and the worst 1.7."}, "notes": ["Only the nearest neighbours are listed, so longer bonds may be left out.", "The remaining notes are on the crystal's structure and ground state.", "The gap in r²SCAN is typically 20 to 30% too narrow, by our tests."], "values": {"host_band_gap_eV": 5.09, "stable_charges": [1, -1], "further_charges_may_be_stable": true, "transition_levels": [{"charges": "+1/-1", "above_valence_band_eV": 2.63, "below_conduction_band_eV": 2.47}]}, "structure": {"cell": {"a": 6.717, "b": 7.632, "c": 11.436, "beta": 124.27}, "sites": [["Sr", "4e", 0.2092, 0.1132, 0.2493], ["P", "4e", 0.1285, 0.6071, 0.0655], ["S", "4e", 0.0894, 0.2025, 0.9415], ["S", "4e", 0.2794, 0.688, 0.9633], ["S", "4e", 0.3602, 0.5037, 0.2589]], "relaxed_in": "r²SCAN", "starting_structure": "a calculated one from the Materials Project"}, "ground_state": {"method": "r²SCAN", "program": "our DFT code", "energy_above_hull_meV_per_atom": 0, "magnetic_order": "none"}, "notes_on_the_results": {"notes": ["Charges from +1 to −1 were calculated, in a supercell of 60 atoms whose images lie 10.2 Å apart. There, at one mean-value k-point, away from Γ, VASP relaxed 13 defect structures with PBEsol, and then, with r²SCAN, the best at each charge that the defect held. A relaxation stops, often at its first step in the second functional, once it is predicted to gain under 4 meV more in the first or 8 meV in the second, and that gain is counted. One that runs out of steps may have up to 50 meV left. The size correction (after Kumagai and Oba) uses a static permittivity of 7.9 to 8.9 by axis. Of three sites it is on the one that is lowest at a charge of +1, by 0.03 and 0.04 eV in PBEsol. Its other charges were started only there, and on another site its levels may differ.", "VASP then ran DD-RSH-CAM on three of the defect's structures and on the perfect cell, with the atoms held. Those are the states that were stable in r²SCAN or might become so, and the hybrid hasn't tested any other charge. The valence-band top is the perfect cell's highest level, moved by r²SCAN's step from its k-point to the true top, and the gap of 5.1 eV is DD-RSH-CAM's by our DFT code. DD-RSH-CAM's share of exact exchange falls from 100% at short range to 22% at long range, which is the inverse of the crystal's electronic permittivity, and is half way between at 0.4 Å.", "As the Fermi level rises through the gap, the defect's charge goes from +1 to −1. (+1/−1) lies 2.63 eV above the valence-band top and 2.47 eV below the conduction-band bottom. It takes more than one electron at once, but there the charge 0 lies 0.03 eV higher, so near that a negative U isn't shown.", "Counting from the valence-band top, the study from r²SCAN's energies, in HSE06's gap of 4.3 eV, has (+1/0) at 2.13 eV; (0/−1) at 2.22 eV. That puts (+1/0) 2.14 eV and (0/−1) 2.05 eV below HSE06's conduction-band bottom.", "At a charge of +1, it has 1 P at 2.31 Å, where S had 1 P at 2.02 Å. At a charge of −1, it has 3 Sr at 2.98 to 3.40 Å, 1 P at 3.06 Å and 4 S at 3.15 to 3.41 Å, where S had 1 P at 2.02 Å and 2 Sr at 3.06 to 3.13 Å, and lies 1.0 Å off the site."]}, "run_times": {"this_property": ["Our DFT code, r²SCAN DFPT permittivity and Born charges with their ground state (20 atoms, 24 k-points, further k-points of its own for the field's response): 15 s on 16 vCPUs (AMD EPYC).", "Our DFT code, RPA@r²SCAN dielectric matrix at one q-point with its ground state (20 atoms, 2 k-points, 2,021 empty bands, 150 eV screening cutoff): 84 s on 16 vCPUs (AMD EPYC).", "Our DFT code, DD-RSH-CAM single point (20 atoms, 12 k-points): 76 s on 16 vCPUs (AMD EPYC).", "Our DFT code, DD-RSH-CAM's screened stand-in single point with band energies (20 atoms, 12 k-points, bands at 1 k-point): 1.9 min on 16 vCPUs (AMD EPYC).", "Our DFT code, r²SCAN single point (20 atoms, 24 k-points): 18 s on 4 vCPUs (Intel Xeon Platinum 8259CL).", "Our DFT code, HSE06 single point with band energies (20 atoms, 12 k-points, bands at 1 k-point): 78 s on 16 vCPUs (AMD EPYC).", "Our DFT code, r²SCAN single point with band energies (20 atoms, 36 k-points, bands at 4 k-points): 17 s on 4 vCPUs (AMD EPYC).", "Our DFT code, r²SCAN DFPT Γ-point phonons, permittivity and Born charges with their ground state (20 atoms, 24 k-points, further k-points of its own for the field's response): 48 s on 16 vCPUs (AMD EPYC).", "pydefect, finite-size charge corrections, 14 runs: 2 to 3 s each on 4 vCPUs (AMD EPYC), summing to 39 s.", "Its runs, timed or not, include those on the perfect crystal, and the semilocal search for the defect's structures."]}}